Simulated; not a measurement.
{"formula": "LaPt3As", "space_group": "I4mm", "property": "plasma frequency and Fermi velocity", "method": {"name": "r²SCAN", "program": "The DFT code and BoltzTraP2 26.3.1", "known_error": "In our tests on 28 metals, its plasma frequencies missed the measured ones by 13% in the median and were mostly too high, most of all in the magnets Fe and FeSn, at 1.7 and 2.6 times the measured."}, "notes": ["BoltzTraP2 interpolated the bands from 187 irreducible k-points. The sums over the Fermi surface are at 300 K, without spin–orbit coupling. The plasma frequency is Drude's, unscreened. All electrons are taken to have one mean free path λ, which isn't calculated. Correlations that make electrons heavier are left out."], "structure": {"cell": {"a": 4.131, "c": 11.286}, "sites": [["La", "2a", 0, 0, 0], ["Pt", "2a", 0, 0, 0.4181], ["Pt", "4b", 0, 0.5, 0.2514], ["As", "2a", 0, 0, 0.6307]], "relaxed_in": "r²SCAN", "starting_structure": "a calculated one from the Alexandria database"}, "values": {"plasma_frequency_eV": 3.68, "rms_fermi_velocity_1e5_m_per_s": 4.63, "resistivity_times_mean_free_path_1e-16_ohm_m2": 17.6, "lowest_plasma_frequency_eV": 3.58, "highest_plasma_frequency_eV": 3.86, "resistivity_times_mean_free_path_along_best_axis_1e-16_ohm_m2": 17.4, "resistivity_times_mean_free_path_along_worst_axis_1e-16_ohm_m2": 18.2}, "ground_state": {"method": "r²SCAN", "program": "dft", "energy_above_hull_meV_per_atom": 70, "magnetic_order": "none"}, "notes_on_the_results": {"notes": ["The plasma frequency is 3.58 eV in the ab plane and 3.86 along c, with a root mean square of 3.68. On their own k-mesh, these sums have 0.46 states per eV and atom at the Fermi level.", "The resistivity times λ is 17.4 × 10⁻¹⁶ Ω m² in the ab plane and 18.2 along c, with a harmonic mean of 17.6."]}, "run_times": {"this_property": ["r²SCAN single point with band energies, 3 runs (5 atoms, 512 k-points): from 28 s (bands at 87 k-points) to 81 s (bands at 320 k-points) on 4 vCPUs (Intel Xeon), summing to 2.4 min.", "BoltzTraP2, band interpolation and Boltzmann transport, 2 runs (5 atoms, 4 bands): 5 s (87 irreducible k-points) and 5 s (187 irreducible k-points) on 4 vCPUs (AMD EPYC).", "Together these used 10 vCPU-minutes."]}}